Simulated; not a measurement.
{"material": "Pnma CaZrO₃(010) on Fm-3m Pd(100)", "what": "A dielectric film's permittivity, and the inverse capacitance of its ideal interface, calculated in r²SCAN+rVV10", "check_against_measurements": "The interface capacitance from this method failed its check against measurements, so it is only an ideal, abrupt interface's and shouldn't be taken for a real device's. On six measured capacitors it did worse than guessing, being about 60 m²/F too low for two of amorphous Al₂O₃, for which sapphire stood in, and from 7 too low to 9 too high for the others. The permittivities were far better than guessing, but also missed the bars that were set beforehand: the static one through a few crystals with soft modes, and the electronic one narrowly.", "cell": {"method": "Both lattices are from r²SCAN+rVV10 in VASP, and the electrode is strained to fit the film. This is the pair's smallest fit, whose faces needn't be those that would grow. The learned potential PET-MAD, with D3's dispersion, relaxed 32 placings and chose the endings and how the two lie. r²SCAN+rVV10 in our DFT code then relaxed the stack to 0.01 eV/Å, within any symmetry that it nearly had, and with the electrode's last 3 Å held where that potential left it. The DFT runs have no spin. It wasn't searched for unstable modes, and nothing tests whether the two would react.", "film": {"bulk_lattice_lengths_A": [5.766, 7.999, 5.572], "atoms": 70, "thickness_between_outer_atoms_A": 26.1, "plane_at_the_interface_before_relaxing": "2 Zr and 2 O"}, "electrode": {"bulk_lattice_lengths_A": [3.897, 3.897, 3.897], "atoms": 20, "thickness_between_outer_atoms_A": 7.4, "plane_at_the_interface_before_relaxing": "4 Pd", "strain_in_the_plane": "+4.6% and +1.1%"}, "shortest_distance_across": "2.11 Å, from the electrode's Pd to the film's O"}, "definitions": "The permittivity is along the film's normal. For a film of thickness t, 1/C per area is t/(ε ε₀) plus this one interface's inverse capacitance, and a capacitor's other interface adds its own. t counts from where the film would begin if all its atoms had the density of its middle, and each Å by which that plane is moved into the film adds 11.29/ε m²/F. A negative value only means that the film acts thinner than t. The added oxide thickness is the same quantity in Å of SiO₂. The electrode's imperfect screening is included. A small part of that, the Fermi level's rise within its bands, was worked out from its levels outside the program. Here t counts from 1.08 Å above the electrode's highest atom. Our DFT code's own output counts t from the input's dielectric_boundary, midway between the two sides, and lacks that small part, so it prints another value.", "with_relaxed_ions": {"method": "r²SCAN+rVV10, on 5×5 k-points with 0.15 eV of Gaussian smearing. A charged sheet over the film draws in 3×10¹² electrons per cm², and the values come from a straight line through the potential's change in the film. The ions relax in its field, at 0 K, with the film free along its normal and in shear but clamped in its plane. Constant forces cancel those that the first relaxation left.", "program": "Our DFT code (PAW, 500 eV)", "known_error": "The permittivity was a median of 4% from measurements at room temperature, on 39 crystals, but four of the five measured above 30 came out 18 to 110% too high. The inverse capacitance failed its check, and in trials on about 40 stacks a thicker film, a tighter relaxation or an electrode's finer k-mesh moved it by up to 0.8 m²/F, but for one that then fell into another structure.", "warnings": ["Some of these results are doubtful; see the notes after them."], "errors_from_the_lines_bend_and_any_leak_alone": {"permittivity": 0.2, "inverse_capacitance_m2_per_F": 0.02}, "static_permittivity": 47.1, "inverse_interface_capacitance_m2_per_F": 0.3, "added_oxide_thickness_A": 0.1, "notes_on_the_results": {"warnings": ["So high a permittivity rests on a soft mode, and is very sensitive to the lattice and the temperature."]}}, "with_frozen_ions": {"method": "r²SCAN+rVV10, on 5×5 k-points with 0.15 eV of Gaussian smearing. A charged sheet over the film draws in 3×10¹² electrons per cm², and the values come from a straight line through the potential's change in the film. The ions are frozen.", "program": "Our DFT code (PAW, 500 eV)", "known_error": "The permittivity was 5% too high on average, against 36 measured crystals. This inverse capacitance wasn't compared with measurements. A k-mesh twice as fine moved it by up to 0.3 m²/F on ten electrodes. VASP repeated it within 0.5 on five of the six stacks that had a value in both codes.", "errors_from_the_lines_bend_and_any_leak_alone": {"permittivity": 0.007, "inverse_capacitance_m2_per_F": 0.06}, "electronic_permittivity": 4.23, "inverse_interface_capacitance_m2_per_F": -1.9, "added_oxide_thickness_A": -0.7}, "bulk_crystal": {"method": "The dielectric response of the film's bulk crystal in r²SCAN+rVV10, along the film's normal, at 0 K and in a fixed cell", "program": "our DFT code", "known_error": "Against measurements, the electronic value was 5% too high on average (41 crystals). The static one was a median of 5% off (43), but up to 60% too high where a mode is soft, and over three times too high in rutile.", "warnings": ["Some of these results are doubtful; see the notes after them."], "pressure_at_this_lattice_GPa": -0.7, "static_permittivity": 49.4, "electronic_permittivity": 4.23, "notes_on_the_results": {"warnings": ["The static dielectric tensor may be off by 0.2% because a polar mode is soft. Rerun with .accuracy('high') and without any SCF tolerance, then compare the two tensors."]}}, "structure": {"about": "As relaxed above. The first 70 atoms are the film's.", "cell_in_the_plane_A": [[5.572, 0.0], [0.0, 5.766]], "symbols": "Ca Ca O O O O Zr Zr O O Ca Ca O O O O Zr Zr O O Ca Ca O O O O Zr Zr O O Ca Ca O O O O Zr Zr O O Ca Ca O O O O Zr Zr O O Ca Ca O O O O Zr Zr O O Ca Ca O O O O Zr Zr O O Pd Pd Pd Pd Pd Pd Pd Pd Pd Pd Pd Pd Pd Pd Pd Pd Pd Pd Pd Pd", "positions_A": "2.92 0.30 41.43; 5.44 3.19 41.43; 3.33 2.53 41.61; 5.02 5.41 41.61; 1.05 1.71 40.11; 1.74 4.60 40.11; 0.02 -0.04 39.68; 2.77 2.85 39.68; 4.53 3.90 39.25; 3.82 1.02 39.25; 2.85 5.41 37.63; 5.50 2.53 37.63; 2.18 3.07 37.65; 0.60 0.19 37.65; 3.88 1.10 36.12; 4.47 3.99 36.12; 2.78 2.83 35.66; 0.00 -0.05 35.66; 1.69 4.57 35.20; 1.09 1.68 35.20; 2.71 0.25 33.65; 0.07 3.13 33.65; 3.39 2.59 33.66; 4.96 5.47 33.66; 1.10 1.68 32.12; 1.68 4.56 32.12; 0.00 -0.05 31.66; 2.78 2.83 31.66; 4.47 3.98 31.20; 3.88 1.10 31.20; 2.86 5.41 29.67; 5.49 2.53 29.67; 2.18 3.07 29.67; 0.60 0.19 29.67; 3.88 1.10 28.13; 4.47 3.98 28.13; 2.78 2.83 27.67; 0.00 -0.05 27.67; 1.68 4.56 27.21; 1.10 1.68 27.21; 2.70 0.25 25.67; 0.08 3.13 25.67; 3.39 2.59 25.67; 4.96 5.47 25.67; 1.10 1.67 24.14; 1.68 4.55 24.14; 0.00 -0.05 23.68; 2.78 2.83 23.68; 4.47 3.98 23.21; 3.88 1.10 23.21; 2.87 5.41 21.67; 5.48 2.53 21.67; 2.17 3.07 21.69; 0.61 0.19 21.69; 3.89 1.11 20.14; 4.46 3.99 20.14; 2.77 2.82 19.70; 0.01 5.70 19.70; 1.70 4.58 19.24; 1.08 1.69 19.24; 2.72 0.21 17.64; 0.06 3.10 17.64; 3.36 2.61 17.69; 5.00 5.49 17.69; 1.18 1.55 16.22; 1.60 4.43 16.22; 0.00 5.71 15.73; 2.79 2.83 15.73; 4.52 3.90 15.48; 3.83 1.01 15.48; 4.18 1.26 6.00; 5.57 5.59 7.84; 4.17 1.26 9.67; 5.56 5.59 11.50; 4.16 1.26 13.41; 1.39 1.26 6.00; 2.78 5.59 7.84; 1.39 1.26 9.67; 2.79 5.57 11.52; 1.38 1.27 13.40; 4.18 4.15 6.00; 5.57 2.70 7.84; 4.18 4.14 9.67; 5.56 2.69 11.52; 4.19 4.14 13.41; 1.39 4.15 6.00; 2.78 2.70 7.84; 1.39 4.14 9.67; 2.79 2.71 11.50; 1.41 4.15 13.40"}, "run_times": ["structure search with the learned potential PET-MAD and D3 (90 atoms): 120 s on 16 vCPUs (Intel Xeon).", "r²SCAN+rVV10 relaxation of the stack in our DFT code (90 atoms): 384 s on 16 vCPUs (AMD EPYC).", "r²SCAN+rVV10 gating of the stack with frozen ions in our DFT code (90 atoms): 399 s on 16 vCPUs (AMD EPYC).", "r²SCAN+rVV10 gating of the stack with relaxed ions in our DFT code (90 atoms): 1,019 s on 32 vCPUs (AMD EPYC).", "r²SCAN+rVV10 dielectric response of the bulk crystal in our DFT code (20 atoms): 109 s on 16 vCPUs (AMD EPYC)."]}